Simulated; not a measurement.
{"formula": "Ti15VO24", "space_group": "P1", "property": "magnetic ground state among collinear orders", "method": {"name": "r²SCAN+U (U = 1.4 eV on Ti and 1 eV on V)", "program": "dft", "known_error": "On oxides and halides with a U in our tests, it told rightly whether a magnet has a net moment or is an antiferromagnet in 158 of 184, missed measured ordered moments by 0.3 μB on average, and gave an order to 10 of 11 that really have none. Its competing phases and elements may have used one too. Put on one zero, their energies agreed within 0.13 meV per atom in nine of ten, but about one magnetic run in fifty ended in another state."}, "notes": ["The moments are spins alone, and a site's is that within a sphere whose radius is about 0.4 of its atom's shortest bond.", "A label such as Ti1 counts that element's sites, in the structure's order.", "In our tests on oxides, the gap in r²SCAN with a U missed measured ones by 0.5 eV on average, and was about as often too wide as too narrow."], "caution": "Some of these results are doubtful; see the notes after them.", "structure": {"cell": {"a": 5.546, "b": 9.172, "c": 9.155, "alpha": 68.47, "beta": 85.46, "gamma": 84.95}, "sites": [["Ti", "1a", 0, 0, 0], ["Ti", "1a", -0.0115, 0.2507, 0.2552], ["Ti", "1a", 0.3886, 0.3569, 0.353], ["Ti", "1a", 0.41, 0.857, 0.8533], ["Ti", "1a", 0.3963, 0.1052, 0.1027], ["Ti", "1a", 0.4117, 0.6023, 0.6018], ["Ti", "1a", 0.505, 0.7507, 0.2539], ["Ti", "1a", 0.5043, 0.2507, 0.748], ["Ti", "1a", 0.5021, 0.4987, 0.0011], ["Ti", "1a", 0.4941, 1.004, 0.5054], ["Ti", "1a", 0.9056, 0.6048, 0.1023], ["Ti", "1a", 0.9033, 0.1062, 0.602], ["Ti", "1a", 0.9101, 0.3565, 0.8516], ["Ti", "1a", 0.9032, 0.851, 0.3528], ["Ti", "1a", 1.0051, 0.7539, 0.7536], ["V", "1a", 0.007, 0.5047, 0.5084], ["O", "1a", 0.055, 0.8007, 0.9529], ["O", "1a", 0.0375, 0.2126, 0.0446], ["O", "1a", 0.0411, 0.296, 0.4612], ["O", "1a", 0.0622, 0.7049, 0.563], ["O", "1a", 0.1918, 0.4573, 0.1473], ["O", "1a", 0.2035, 0.9102, 0.1971], ["O", "1a", 0.2091, 0.9555, 0.6471], ["O", "1a", 0.1952, 0.3958, 0.7184], ["O", "1a", 0.3694, 0.649, 0.8092], ["O", "1a", 0.3396, 0.1584, 0.3018], ["O", "1a", 0.3599, 0.0484, 0.8974], ["O", "1a", 0.3614, 0.5541, 0.3956], ["O", "1a", 0.5629, 0.6983, 0.0519], ["O", "1a", 0.5477, 0.8035, 0.4569], ["O", "1a", 0.5455, 0.2074, 0.5563], ["O", "1a", 0.547, 0.2937, 0.9554], ["O", "1a", 0.6958, 0.4548, 0.6609], ["O", "1a", 0.7001, 0.3953, 0.2036], ["O", "1a", 0.7115, 0.9071, 0.7059], ["O", "1a", 0.695, 0.9507, 0.1507], ["O", "1a", 0.8629, 0.542, 0.8997], ["O", "1a", 0.8606, 0.6588, 0.3003], ["O", "1a", 0.8429, 0.0465, 0.4005], ["O", "1a", 0.8637, 0.1522, 0.8073]], "relaxed_in": "r²SCAN+U (U = 1.4 eV on Ti and 1 eV on V)", "starting_structure": "a calculated one from the Materials Project"}, "values": {"magnetic_order": "antiferromagnetic", "kind_of_order_is_decided_in_this_method": false, "net_moment_μB_per_formula_unit": 0.0, "site_moments_μB": {"Ti1": [0.63, -0.63], "Ti2": [0.62, -0.62], "Ti3": [0.68, -0.68], "Ti4": [0.64, -0.64], "Ti5": [0.64, -0.64], "Ti6": [0.62, -0.62], "Ti7": [0.65, -0.65], "Ti8": [0.62, -0.62], "Ti9": [0.6, -0.6], "Ti10": [0.61, -0.61], "Ti11": [0.6, -0.6], "Ti12": [0.6, -0.6], "Ti14": [0.69, -0.69], "Ti15": [0.63, -0.63], "V": [2.04, -2.04], "O9": [0.03, -0.03], "O18": [0.03, -0.03]}, "list_of_orders": [{"order": "parallel spins on Ti1, Ti3, Ti4, Ti6, Ti7, Ti9, Ti10, Ti14 and V with Ti2, Ti5, Ti8, Ti11, Ti12 and Ti15 opposed", "energy_meV_per_magnetic_atom": 0}, {"order": "spins opposed in none of the Ti6–V pairs at 2.81 Å, all of the Ti14–Ti7 pairs at 2.86 Å, all of the Ti10–Ti4 pairs at 2.99 Å, all of the Ti10–Ti3 pairs at 3.04 Å, none of the Ti3–Ti6 pairs at 3.77 Å, half of the Ti7–V pairs at 3.78 Å and all of the Ti14–Ti6 pairs at 3.79 Å", "energy_meV_per_magnetic_atom": 1.1}, {"order": "the ground state's order (spins opposed in all of the Ti6–V pairs at 2.81 Å, all of the Ti14–Ti7 pairs at 2.86 Å, all of the Ti10–Ti4 pairs at 2.99 Å, none of the Ti10–Ti3 pairs at 3.04 Å, all of the Ti3–Ti6 pairs at 3.77 Å, all of the Ti7–V pairs at 3.78 Å and all of the Ti14–Ti6 pairs at 3.79 Å)", "energy_meV_per_magnetic_atom": 1.7}]}, "ground_state": {"method": "r²SCAN+U", "program": "dft", "energy_above_hull_meV_per_atom": 9}, "notes_on_the_results": {"notes": ["By their coarse meshes of k-points, the list's energies can be several meV off.", "The magnetic order is undecided, since the lowest states are too close to rank with confidence. One of them has a net moment of 1.0 μB per formula unit, and the values are for another. Spins are opposed in all of the Ti6–V pairs at 2.79 Å and in all of the Ti14–Ti7 pairs at 2.80 Å.", "This is the lowest state found from 61 collinear starts. The list's distances and energies, per magnetic atom, are from rougher runs with fewer k-points, on the structure relaxed from parallel spins. With the two compared states relaxed and with the full k-points, this state lies 5.2 meV per magnetic atom below the state whose large Ti and V spins are parallel. The gap depends on the order: in r²SCAN+U and on the same k-points, another state, with a net moment of 1.0 μB per formula unit, has a gap that is 0.08 eV narrower. The list leaves out further states, from +1.9 up. The atoms that count as magnetic here are 93% of the Ti and all of the V.", "The electrons with a U may settle in several states, and this is the lowest that a search found in this cell."]}}